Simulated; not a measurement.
{"material": "Al₀.₂₅Ga₀.₇₅As₀.₅P₀.₅/Ge on Ge(110)", "family": "junctions between semiconductors of different families", "design": {"substrate": "Ge", "face": "110", "first": "Al0.25Ga0.75As0.5P0.5", "second": "Ge"}, "junction": "Al₀.₂₅Ga₀.₇₅As₀.₅P₀.₅/Ge on Ge(110)", "substrate": "Ge", "face": "110", "method": "VASP. Each layer is strained to the substrate's lattice and relaxed in r²SCAN+rVV10. Its band edges are HSE06's, plus the shift that spin–orbit coupling gives the valence edge in r²SCAN. A superlattice of the two, relaxed in r²SCAN, lines them up. An alloy's conduction edge is the centre of its lowest unfolded valley. Its valence edge comes from the centre of its cell's three top levels, split again by the standard three-band formula, with its parents' calculated splitting under this strain and the cell's own strength of spin–orbit coupling.", "check_against_measurements": {"summary": "Against 14 measured junctions between families, the barrier for holes missed by 0.38 eV on average and by up to 0.75. Ten have germanium or its tin alloy as one side, six of them from one laboratory, and all ten steps came out too large in size. Only two join a III–V to a II–VI, and both came out about 0.2 eV too small. The other two, with silicon and copper chloride, came out 0.6 eV too small, and silicon-rich layers were left out of these rules after that was seen. Ten were measured on (001), where the offset depends on the interface's make-up, and all were calculated on (110). Barriers for electrons missed by 0.34 on average, their changes were no better than predicting none, and the gaps weren't scored.", "properties": {"barrier for holes": {"bar": "missed, with values 0.38 eV off on average against a bar of 0.34, though its error in a change is 0.17 where predicting no change has 0.49", "least_change_taken_as_resolved": "0.65 eV"}}, "failed": {"barrier for electrons": "an error in a change of 0.34 eV, against a bar of 0.17 and 0.33 for predicting no change"}}, "limits": "The atoms are at rest and the interfaces abrupt. Each layer is taken as coherent and uniform, whether or not it could be grown so. This method's gaps are mostly too small, by up to about 0.3 eV in cubic III–V compounds, 0.5 in cubic II–VI ones and 0.9 in ZnO, so it can close a narrow gap that is really open. Real interfaces between families mix and dope each other, which is left out. Against the centre of the top levels in cells of 256 atoms, in r²SCAN without spin–orbit coupling, an alloy's valence edge was mostly within 0.04 eV, but up to 0.12 too low in alloys of very unlike anions, whose highest, partly localised level lay up to 0.18 above it. The small cell also mixes the valleys, so the conduction edge can lie 0.3 eV above the cell's lowest level, and is then uncertain by about 0.1.", "definition": "A barrier is the step in energy that a carrier meets in passing from the first layer into the second, as the mean of the superlattice's two interfaces. For electrons it is the second layer's conduction edge less the first's, and for holes the first layer's valence edge less the second's.", "barriers_eV": {"HSE06": {"electrons": -0.287, "holes": -0.849}, "HSE06 with spin–orbit coupling": {"electrons": -0.287, "holes": -0.913}}, "alignment_as_calculated": "of type I, with both carriers in the second layer, though its smaller barrier is near enough to zero for the method's error to change the type", "first_layer": {"material": "Al0.25Ga0.75As0.5P0.5", "cell": "one special quasirandom structure of 32 atoms", "unstrained_a_by_Vegards_law_A": 5.548, "mean_strain_in_plane_percent": 1.84, "strain_along_growth_axis_percent": -0.93, "mean_tensile_stress_in_plane_GPa": 3.2, "mean_bond_lengths_A": {"Al–As": 2.466, "Al–P": 2.384, "Ga–As": 2.458, "Ga–P": 2.393}, "band_gap_eV": {"HSE06": 1.948, "HSE06 with spin–orbit coupling": 1.917}, "HSE06_valleys_above_conduction_edge_eV": {"L": [0.02, 0.0, 0.27, 0.24], "Γ": [0.02], "X": [0.05, 0.06, 0.03], "Δ": [0.07, 0.06, 0.08]}, "splitting_of_top_two_valence_bands_from_its_parents_under_this_strain_eV": 0.163, "small_cells_own_highest_level_above_the_valence_edge_eV": 0.025, "structure_before_relaxing": {"cell_A": [[7.99, 0.0, 0.0], [0.0, 11.3, 0.0], [0.0, 0.0, 7.761]], "symbols": ["Al", "P", "Ga", "P", "Ga", "As", "Al", "P", "Ga", "As", "Al", "P", "Ga", "As", "Al", "As", "Ga", "P", "Ga", "P", "Ga", "P", "Ga", "As", "Ga", "P", "Ga", "As", "Ga", "As", "Ga", "As"], "positions_A": [[0.0, 0.0, 0.97], [0.0, 1.412, 2.91], [1.998, 2.825, 2.91], [1.998, 4.238, 0.97], [0.0, 0.0, 4.85], [0.0, 1.412, 6.791], [1.998, 2.825, 6.791], [1.998, 4.238, 4.85], [0.0, 5.65, 0.97], [0.0, 7.062, 2.91], [1.998, 8.475, 2.91], [1.998, 9.888, 0.97], [0.0, 5.65, 4.85], [0.0, 7.062, 6.791], [1.998, 8.475, 6.791], [1.998, 9.888, 4.85], [3.995, 0.0, 0.97], [3.995, 1.412, 2.91], [5.993, 2.825, 2.91], [5.993, 4.238, 0.97], [3.995, 0.0, 4.85], [3.995, 1.412, 6.791], [5.993, 2.825, 6.791], [5.993, 4.238, 4.85], [3.995, 5.65, 0.97], [3.995, 7.062, 2.91], [5.993, 8.475, 2.91], [5.993, 9.888, 0.97], [3.995, 5.65, 4.85], [3.995, 7.062, 6.791], [5.993, 8.475, 6.791], [5.993, 9.888, 4.85]]}, "structure_after_relaxing": {"cell_A": [[7.99, 0.0, 0.0], [0.0, 11.3, 0.0], [0.0, 0.0, 7.773]], "symbols": ["Al", "P", "Ga", "P", "Ga", "As", "Al", "P", "Ga", "As", "Al", "P", "Ga", "As", "Al", "As", "Ga", "P", "Ga", "P", "Ga", "P", "Ga", "As", "Ga", "P", "Ga", "As", "Ga", "As", "Ga", "As"], "positions_A": [[0.049, -0.005, 1.02], [0.014, 1.448, 2.897], [2.001, 2.82, 2.913], [2.012, 4.222, 0.985], [-0.001, 0.043, 4.806], [0.012, 1.449, 6.817], [2.046, 2.861, 6.802], [2.015, 4.223, 4.844], [-0.003, 5.544, 0.976], [0.013, 7.052, 2.9], [2.05, 8.468, 2.865], [2.013, 9.926, 0.989], [0.05, 5.59, 4.854], [0.02, 7.048, 6.817], [2.002, 8.518, 6.854], [2.013, 9.922, 4.844], [3.951, 0.041, 0.975], [3.984, 1.447, 2.901], [5.991, 2.773, 2.868], [5.978, 4.218, 0.986], [3.995, 0.087, 4.856], [3.979, 1.447, 6.816], [5.939, 2.814, 6.85], [5.978, 4.224, 4.845], [3.997, 5.588, 1.02], [3.977, 7.043, 2.898], [5.936, 8.413, 2.913], [5.98, 9.919, 0.989], [3.946, 5.635, 4.807], [3.978, 7.047, 6.815], [5.99, 8.458, 6.804], [5.978, 9.918, 4.842]]}}, "second_layer": {"material": "Ge", "cell": "four atoms", "unstrained_a_by_Vegards_law_A": 5.65, "mean_strain_in_plane_percent": 0.0, "strain_along_growth_axis_percent": -0.0, "mean_tensile_stress_in_plane_GPa": -0.1, "mean_bond_lengths_A": {"Ge–Ge": 2.447}, "band_gap_eV": {"HSE06": 0.812, "HSE06 with spin–orbit coupling": 0.716}, "HSE06_valleys_above_conduction_edge_eV": {"L": [-0.0, -0.0, 0.0, 0.0], "Γ": [0.09], "Δ": [0.24, 0.24, 0.24], "X": [0.44, 0.44, 0.44]}, "r2SCAN_splitting_of_top_two_valence_bands_eV": 0.0, "structure_before_relaxing": {"cell_A": [[3.995, 0.0, 0.0], [0.0, 5.65, 0.0], [0.0, 0.0, 3.995]], "symbols": ["Ge", "Ge", "Ge", "Ge"], "positions_A": [[0.0, 0.0, 0.999], [0.0, 1.412, 2.996], [1.998, 2.825, 2.996], [1.998, 4.238, 0.999]]}, "structure_after_relaxing": {"cell_A": [[3.995, 0.0, 0.0], [0.0, 5.65, 0.0], [0.0, 0.0, 3.995]], "symbols": ["Ge", "Ge", "Ge", "Ge"], "positions_A": [[0.0, 0.0, 0.999], [0.0, 1.412, 2.996], [1.998, 2.825, 2.996], [1.998, 4.238, 0.999]]}}, "superlattice_before_relaxing": {"cell_A": [[7.99, 0.0, 0.0], [0.0, 11.3, 0.0], [0.0, 0.0, 31.527]], "symbols": ["Al", "P", "Ga", "P", "Ga", "As", "Al", "P", "Ga", "As", "Al", "P", "Ga", "As", "Al", "As", "Ga", "P", "Ga", "P", "Ga", "P", "Ga", "As", "Ga", "P", "Ga", "As", "Ga", "As", "Ga", "As", "Al", "P", "Ga", "P", "Ga", "As", "Al", "P", "Ga", "As", "Al", "P", "Ga", "As", "Al", "As", "Ga", "P", "Ga", "P", "Ga", "P", "Ga", "As", "Ga", "P", "Ga", "As", "Ga", "As", "Ga", "As", "Ge", "Ge", "Ge", "Ge", "Ge", "Ge", "Ge", "Ge", "Ge", "Ge", "Ge", "Ge", "Ge", "Ge", "Ge", "Ge", "Ge", "Ge", "Ge", "Ge", "Ge", "Ge", "Ge", "Ge", "Ge", "Ge", "Ge", "Ge", "Ge", "Ge", "Ge", "Ge", "Ge", "Ge", "Ge", "Ge", "Ge", "Ge", "Ge", "Ge", "Ge", "Ge", "Ge", "Ge", "Ge", "Ge", "Ge", "Ge", "Ge", "Ge", "Ge", "Ge", "Ge", "Ge", "Ge", "Ge", "Ge", "Ge", "Ge", "Ge", "Ge", "Ge", "Ge", "Ge"], "positions_A": [[0.049, 11.295, 1.02], [0.014, 1.448, 2.897], [2.001, 2.82, 2.913], [2.012, 4.222, 0.985], [7.99, 0.043, 4.806], [0.012, 1.449, 6.817], [2.046, 2.861, 6.802], [2.015, 4.223, 4.844], [7.988, 5.544, 0.976], [0.013, 7.052, 2.9], [2.05, 8.468, 2.865], [2.013, 9.926, 0.989], [0.05, 5.59, 4.854], [0.02, 7.048, 6.817], [2.002, 8.518, 6.854], [2.013, 9.922, 4.844], [3.951, 0.041, 0.975], [3.984, 1.447, 2.901], [5.991, 2.773, 2.868], [5.978, 4.218, 0.986], [3.995, 0.087, 4.856], [3.979, 1.447, 6.816], [5.939, 2.814, 6.85], [5.978, 4.224, 4.845], [3.997, 5.588, 1.02], [3.977, 7.043, 2.898], [5.936, 8.413, 2.913], [5.98, 9.919, 0.989], [3.946, 5.635, 4.807], [3.978, 7.047, 6.815], [5.99, 8.458, 6.804], [5.978, 9.918, 4.842], [0.049, 11.295, 8.794], [0.014, 1.448, 10.67], [2.001, 2.82, 10.686], [2.012, 4.222, 8.758], [7.99, 0.043, 12.579], [0.012, 1.449, 14.59], [2.046, 2.861, 14.575], [2.015, 4.223, 12.617], [7.988, 5.544, 8.749], [0.013, 7.052, 10.673], [2.05, 8.468, 10.639], [2.013, 9.926, 8.763], [0.05, 5.59, 12.627], [0.02, 7.048, 14.59], [2.002, 8.518, 14.627], [2.013, 9.922, 12.617], [3.951, 0.041, 8.749], [3.984, 1.447, 10.674], [5.991, 2.773, 10.641], [5.978, 4.218, 8.76], [3.995, 0.087, 12.629], [3.979, 1.447, 14.589], [5.939, 2.814, 14.623], [5.978, 4.224, 12.618], [3.997, 5.588, 8.793], [3.977, 7.043, 10.671], [5.936, 8.413, 10.686], [5.98, 9.919, 8.762], [3.946, 5.635, 12.58], [3.978, 7.047, 14.588], [5.99, 8.458, 14.577], [5.978, 9.918, 12.615], [7.99, 0.0, 16.545], [7.99, 1.412, 18.543], [1.998, 2.825, 18.543], [1.998, 4.238, 16.545], [7.99, 0.0, 20.54], [7.99, 1.412, 22.538], [1.998, 2.825, 22.538], [1.998, 4.238, 20.54], [7.99, 0.0, 24.535], [7.99, 1.412, 26.533], [1.998, 2.825, 26.533], [1.998, 4.238, 24.535], [7.99, 0.0, 28.53], [7.99, 1.412, 30.528], [1.998, 2.825, 30.528], [1.998, 4.238, 28.53], [7.99, 5.65, 16.545], [7.99, 7.062, 18.543], [1.998, 8.475, 18.543], [1.998, 9.888, 16.545], [7.99, 5.65, 20.54], [7.99, 7.062, 22.538], [1.998, 8.475, 22.538], [1.998, 9.888, 20.54], [7.99, 5.65, 24.535], [7.99, 7.062, 26.533], [1.998, 8.475, 26.533], [1.998, 9.888, 24.535], [7.99, 5.65, 28.53], [7.99, 7.062, 30.528], [1.998, 8.475, 30.528], [1.998, 9.888, 28.53], [3.995, 0.0, 16.545], [3.995, 1.412, 18.543], [5.993, 2.825, 18.543], [5.993, 4.238, 16.545], [3.995, 0.0, 20.54], [3.995, 1.412, 22.538], [5.993, 2.825, 22.538], [5.993, 4.238, 20.54], [3.995, 0.0, 24.535], [3.995, 1.412, 26.533], [5.993, 2.825, 26.533], [5.993, 4.238, 24.535], [3.995, 0.0, 28.53], [3.995, 1.412, 30.528], [5.993, 2.825, 30.528], [5.993, 4.238, 28.53], [3.995, 5.65, 16.545], [3.995, 7.062, 18.543], [5.993, 8.475, 18.543], [5.993, 9.888, 16.545], [3.995, 5.65, 20.54], [3.995, 7.062, 22.538], [5.993, 8.475, 22.538], [5.993, 9.888, 20.54], [3.995, 5.65, 24.535], [3.995, 7.062, 26.533], [5.993, 8.475, 26.533], [5.993, 9.888, 24.535], [3.995, 5.65, 28.53], [3.995, 7.062, 30.528], [5.993, 8.475, 30.528], [5.993, 9.888, 28.53]]}, "superlattice_after_relaxing": {"cell_A": [[7.99, 0.0, 0.0], [0.0, 11.3, 0.0], [0.0, 0.0, 31.527]], "symbols": ["Al", "P", "Ga", "P", "Ga", "As", "Al", "P", "Ga", "As", "Al", "P", "Ga", "As", "Al", "As", "Ga", "P", "Ga", "P", "Ga", "P", "Ga", "As", "Ga", "P", "Ga", "As", "Ga", "As", "Ga", "As", "Al", "P", "Ga", "P", "Ga", "As", "Al", "P", "Ga", "As", "Al", "P", "Ga", "As", "Al", "As", "Ga", "P", "Ga", "P", "Ga", "P", "Ga", "As", "Ga", "P", "Ga", "As", "Ga", "As", "Ga", "As", "Ge", "Ge", "Ge", "Ge", "Ge", "Ge", "Ge", "Ge", "Ge", "Ge", "Ge", "Ge", "Ge", "Ge", "Ge", "Ge", "Ge", "Ge", "Ge", "Ge", "Ge", "Ge", "Ge", "Ge", "Ge", "Ge", "Ge", "Ge", "Ge", "Ge", "Ge", "Ge", "Ge", "Ge", "Ge", "Ge", "Ge", "Ge", "Ge", "Ge", "Ge", "Ge", "Ge", "Ge", "Ge", "Ge", "Ge", "Ge", "Ge", "Ge", "Ge", "Ge", "Ge", "Ge", "Ge", "Ge", "Ge", "Ge", "Ge", "Ge", "Ge", "Ge", "Ge", "Ge"], "positions_A": [[0.056, 11.229, 1.023], [0.016, 1.362, 2.907], [2.002, 2.732, 2.901], [2.003, 4.174, 0.994], [7.99, -0.039, 4.81], [0.012, 1.369, 6.814], [2.045, 2.778, 6.785], [2.015, 4.14, 4.831], [7.988, 5.515, 0.932], [0.016, 6.961, 2.905], [2.049, 8.365, 2.857], [2.011, 9.837, 0.992], [0.051, 5.504, 4.852], [0.019, 6.968, 6.811], [2.001, 8.436, 6.828], [2.014, 9.842, 4.821], [3.941, -0.032, 0.994], [3.981, 1.36, 2.922], [5.99, 2.682, 2.847], [5.986, 4.168, 0.982], [3.994, 0.007, 4.865], [3.979, 1.368, 6.819], [5.94, 2.733, 6.827], [5.978, 4.142, 4.822], [3.996, 5.551, 0.973], [3.976, 6.949, 2.901], [5.938, 8.308, 2.905], [5.98, 9.852, 1.006], [3.946, 5.55, 4.805], [3.977, 6.969, 6.805], [5.991, 8.378, 6.784], [5.976, 9.838, 4.822], [0.048, 11.212, 8.781], [0.014, 1.367, 10.654], [2.002, 2.736, 10.647], [2.011, 4.144, 8.729], [7.986, -0.054, 12.554], [0.0, 1.393, 14.539], [2.053, 2.785, 14.528], [2.017, 4.134, 12.57], [7.988, 5.466, 8.743], [0.014, 6.969, 10.673], [2.05, 8.383, 10.602], [2.012, 9.844, 8.733], [0.046, 5.489, 12.619], [0.005, 7.005, 14.552], [1.998, 8.447, 14.568], [2.016, 9.842, 12.563], [3.952, -0.044, 8.739], [3.984, 1.367, 10.657], [5.991, 2.691, 10.608], [5.979, 4.139, 8.732], [4.0, -0.003, 12.604], [3.994, 1.378, 14.552], [5.936, 2.77, 14.61], [5.977, 4.132, 12.577], [3.997, 5.507, 8.777], [3.976, 6.961, 10.658], [5.936, 8.328, 10.664], [5.982, 9.836, 8.742], [3.952, 5.541, 12.561], [3.991, 7.01, 14.539], [5.993, 8.446, 14.6], [5.976, 9.833, 12.586], [7.995, 0.036, 16.588], [7.99, 1.512, 18.547], [1.998, 2.926, 18.556], [2.006, 4.256, 16.51], [7.991, 0.09, 20.545], [7.991, 1.502, 22.545], [1.998, 2.916, 22.557], [1.997, 4.328, 20.558], [7.991, 0.09, 24.543], [7.99, 1.495, 26.545], [1.998, 2.908, 26.567], [1.999, 4.321, 24.563], [7.99, 0.108, 28.555], [7.996, 1.442, 30.604], [1.994, 2.877, 30.54], [1.997, 4.335, 28.563], [7.995, 5.664, 16.601], [7.99, 7.165, 18.542], [2.0, 8.585, 18.561], [2.001, 9.93, 16.522], [7.991, 5.745, 20.542], [7.992, 7.15, 22.545], [1.998, 8.564, 22.565], [1.997, 9.974, 20.567], [7.991, 5.735, 24.54], [7.99, 7.152, 26.53], [1.997, 8.565, 26.566], [1.998, 9.977, 24.564], [7.993, 5.751, 28.525], [7.993, 7.071, 30.575], [1.999, 8.513, 30.546], [1.994, 9.981, 28.572], [3.99, 0.064, 16.541], [3.996, 1.514, 18.53], [5.992, 2.925, 18.574], [5.984, 4.264, 16.54], [3.995, 0.087, 20.53], [3.995, 1.501, 22.535], [5.993, 2.915, 22.563], [5.993, 4.33, 20.569], [3.995, 0.09, 24.539], [3.996, 1.494, 26.544], [5.993, 2.911, 26.569], [5.992, 4.322, 24.566], [3.995, 0.095, 28.551], [3.987, 1.452, 30.585], [5.994, 2.863, 30.541], [5.992, 4.334, 28.569], [3.99, 5.68, 16.604], [3.995, 7.168, 18.55], [5.99, 8.584, 18.561], [5.989, 9.934, 16.525], [3.995, 5.742, 20.544], [3.995, 7.15, 22.547], [5.993, 8.563, 22.558], [5.994, 9.977, 20.564], [3.995, 5.737, 24.545], [3.996, 7.153, 26.539], [5.993, 8.567, 26.551], [5.993, 9.978, 24.553], [3.992, 5.749, 28.536], [3.992, 7.073, 30.584], [5.991, 8.487, 30.501], [5.996, 9.98, 28.554]]}, "run_times": ["r²SCAN+rVV10 relaxation of a strained layer in VASP, 2 runs (4 to 32 atoms): 65 to 892 s each on 16 vCPUs (AMD EPYC, Intel Xeon).", "r²SCAN and HSE06 levels of a strained layer in VASP, 2 runs (4 to 32 atoms): 246 to 1,377 s each on 16 vCPUs (AMD EPYC, Intel Xeon).", "r²SCAN levels of a strained layer, without and with spin–orbit coupling, in VASP, 2 runs (4 to 32 atoms): 62 to 457 s each on 16 vCPUs (AMD EPYC, Intel Xeon).", "r²SCAN relaxation of the superlattice in VASP (128 atoms): 1,236 s on 60 vCPUs (Intel Xeon)."]}